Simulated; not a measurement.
{"formula": "Pd5CuBi2", "space_group": "Pmma", "property": "Bader charges", "method": {"name": "r²SCAN, with Bader's analysis of the density", "program": "our DFT code", "known_error": "In our tests on over 100 crystals, our DFT code's and VASP's mean charges of an element differed by 0.01 e in the median, and by about 0.3 e at most, in perchlorates, where our DFT code's match a calculation with all the electrons."}, "notes": ["A Bader charge is not an oxidation state: in a salt it's usually smaller, and in an alloy it also counts how the atoms share the space.", "Our own script averages the atoms' charges, and gives any maximum of the density on a bond between two like atoms of a non-metal or metalloid to those atoms.", "Electrons between the atoms, as in an electride, count as an atom's unless the density has a maximum there.", "The values leave out spin–orbit coupling."], "values": {"mean_charges_e": {"Pd": -0.26, "Cu": 0.18, "Bi": 0.57}, "mean_basin_volumes_Å3": {"Pd": 17.0, "Cu": 12.9, "Bi": 19.4}}, "structure": {"cell": {"a": 9.408, "b": 5.904, "c": 4.914}, "sites": [["Pd", "2e", 0.25, 0, 0.1296], ["Pd", "4g", 0, 0.2564, 0], ["Pd", "4k", 0.25, 0.256, 0.636], ["Cu", "2d", 0, 0.5, 0.5], ["Bi", "2c", 0, 0, 0.5], ["Bi", "2f", 0.25, 0.5, 0.1309]], "relaxed_in": "r²SCAN", "starting_structure": "a calculated one, made by putting other elements into a structure from the Materials Project or the Crystallography Open Database and relaxing it with the learned potential PET-OMat"}, "ground_state": {"method": "r²SCAN", "program": "our DFT code", "energy_above_hull_meV_per_atom": 49, "magnetic_order": "none"}, "run_times": {"this_property": ["Our DFT code, r²SCAN single point with Bader charges (16 atoms, 336 k-points): 33 s on 16 vCPUs (Intel Xeon)."]}}